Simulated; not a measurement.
{"formula": "LiV2(PO4)(P2O7)", "space_group": "C2", "property": "orbital make-up of the electronic states", "method": {"name": "r²SCAN+U (U = 1 eV on V), with Löwdin's projections of the states", "program": "our DFT code", "known_error": "In our tests on eleven compounds of Cr to Ni, VASP's U, which acts on other orbitals than our DFT code's, gave the d states 1 to 9 points more of the valence edge, in one made the lowest empty state another band's, and moved the d states' centre up by up to 0.4 eV and the anion's p down by up to 0.6 in the five where those were compared, while another choice of orbitals often changes a share by 10 to 60% of itself."}, "notes": ["Our DFT code projects the states on free atoms' orbitals, made orthogonal by Löwdin's method, and our own script averages over energy, so counts and shares are approximate.", "A shell's centre is the mean energy of the middle 80% of its filled states, over all its element's atoms, and its marks are the means around their 10% and 90% points. Its count includes its share of the bonds, so a formally empty shell has one too.", "What a shell has below the lowest energy that is counted, as in the 2s bands of N, O and F, is left out, so its count can be short.", "Energies are from the valence-band top, and states are counted down to −12 eV. A shell may have gaps between its marks, so its centre is a mean and needn't be a level. Weight in a distant band can pull a mark far out, and the centre too.", "The U lowers the filled states of the shell that it acts on and raises the empty ones, so these figures depend on its size.", "The shares of the highest filled and the lowest empty state are means over any states that are degenerate with them. Those within 0.3 eV can differ, since a flatter band nearby can outweigh that state.", "The rest of the states lies in shells that aren't named, such as most elements' outer s, or in no orbital, as between the atoms. Most metals' empty p shells aren't projected on, so their neighbours' counts and shares take in part of that weight.", "The remaining notes are on the crystal's structure and ground state.", "In our tests on oxides, the gap in r²SCAN with a U missed measured ones by 0.5 eV on average, and was about as often too wide as too narrow.", "r²SCAN+U can choose the wrong magnetic order, or give one to a crystal that really has none."], "caution": "The crystal's structure or ground state is in some doubt; see the notes after the results.", "structure": {"cell": {"a": 11.456, "b": 8.597, "c": 8.774, "beta": 114.49}, "sites": [["Li", "4c", 0.2451, 0.0075, 0.3337], ["V", "4c", 0.1239, 0.472, 0.2873], ["V", "4c", 0.1227, 0.996, 0.7947], ["P", "2a", 0, 0.1915, 0], ["P", "2b", 0, 0.2762, 0.5], ["P", "4c", 0.1117, 0.6726, 0.9628], ["P", "4c", 0.1164, 0.7958, 0.4695], ["O", "2a", 0, 0.7513, 0], ["O", "2b", 0, 0.7242, 0.5], ["O", "4c", 0.0524, 0.5657, 0.8132], ["O", "4c", 0.0685, 0.9012, 0.3175], ["O", "4c", 0.066, 0.1764, 0.6553], ["O", "4c", 0.0712, 0.2878, 0.1577], ["O", "4c", 0.1015, 0.0877, 0.9793], ["O", "4c", 0.1041, 0.382, 0.4837], ["O", "4c", 0.1863, 0.8049, 0.9348], ["O", "4c", 0.192, 0.655, 0.459], ["O", "4c", 0.1887, 0.5798, 0.1249], ["O", "4c", 0.1893, 0.8921, 0.629]], "relaxed_in": "r²SCAN+U (U = 1 eV on V)", "starting_structure": "a calculated one from the Materials Project"}, "values": {"filled_shells": {"V 3d": {"electrons_per_atom": 3.1, "centre_eV": -2.36, "lower_mark_eV": -7.1, "upper_mark_eV": -0.2}, "P 3p": {"electrons_per_atom": 1.0, "centre_eV": -6.9, "lower_mark_eV": -9.0, "upper_mark_eV": -4.0}, "O 2p": {"electrons_per_atom": 5.0, "centre_eV": -4.67, "lower_mark_eV": -8.0, "upper_mark_eV": -2.3}}, "shares_within_0.3_eV_of_the_valence_band_top_percent": {"V 3d": 71, "O 2p": 27, "P 3p": 1, "the rest": 2}, "shares_within_0.3_eV_of_the_conduction_band_bottom_percent": {"V 3d": 85, "O 2p": 12, "P 3p": 1, "the rest": 2}, "shares_of_the_highest_filled_state_percent": {"V 3d": 70, "O 2p": 29, "the rest": 2}, "shares_of_the_lowest_empty_state_percent": {"V 3d": 86, "O 2p": 9, "P 3p": 3, "the rest": 2}, "other_spins_edge_below_the_valence_band_top_eV": 1.74, "other_spins_edge_above_the_conduction_band_bottom_eV": 1.3, "top_and_bottom_have_opposite_spins": false}, "ground_state": {"method": "r²SCAN+U", "program": "our DFT code", "energy_above_hull_meV_per_atom": 41, "magnetic_order": "ferromagnetic", "kind_of_order_is_decided_in_this_method": false}, "notes_on_the_results": {"notes": ["The remaining notes are on the crystal's structure and ground state.", "The crystal's relaxation moved far from the starting structure.", "The magnetic order is undecided, since the lowest states are too close to rank with confidence.", "The gap depends on the order: in r²SCAN+U and on the same k-points, another state, with opposed spins and no net moment, has a gap that is 0.17 eV wider.", "The electrons with a U may settle in several states, and this is the lowest that a search found in this cell."]}, "run_times": {"this_property": ["Our DFT code, r²SCAN+U single point with density of states (34 atoms, 4×4×4 k-mesh, 567-point k-mesh for the density of states, spin-polarised): 9.0 min on 16 vCPUs (Intel Xeon)."]}}